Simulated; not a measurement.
{"formula": "Ca3Zn4Ga4", "space_group": "Immm", "property": "optical response and colour of a metal", "method": {"name": "r²SCAN", "program": "dft", "known_error": "In our tests on 21 metals, its reflectance near 633 nm missed the measured one by 4 percentage points in the median, but by 19 to 28 in copper, TiN and AuAl₂, and in an earlier test by 38 in VN."}, "notes": ["The spectrum is that of independent particles, without local fields or spin–orbit coupling. The free electrons' damping isn't calculated, but taken as 0.1 eV. The transitions between bands are smeared by 0.1 eV, and their lifetimes, which would smooth peaks and dips, are left out.", "A reflectance is a flat surface's at normal incidence, and the colour is that of its mirror reflection in daylight. They and ε are means over polarisations. The film is free-standing and has that mean ε, and the sunlight is AM1.5G. The sphere is far smaller than the wavelength, and a value for a range is a mean over photon energy. The dip is the lowest clear local minimum from 390 to 750 nm, and its place is only rough.", "The lowest plasmon is taken as the first energy at which ε₁ rises through zero with an ε₂ under 2, or under 5 if that zero is sharp. The strongest peak of energy loss can lie far higher. Over 8 eV ε₁ often grazes zero, so the plasmon can be many eV wide, and another zero could have counted. Its energy hasn't been tested against measurement."], "values": {"unscreened_plasma_energy_of_free_electrons_eV": 5.12, "least_unscreened_plasma_energy_over_polarisations_eV": 3.69, "polarisation_of_plasmon_and_onset": "along a", "lowest_plasmon_eV": 12.74, "interband_onset_eV": null, "reflectance_percent": {"450 nm": 39, "550 nm": 61, "633 nm": 66, "650 nm": 65}, "permittivity_at_633_nm": {"ε1": -7.8, "ε2": 17}, "dip_in_reflectance": {"wavelength_nm": 460, "reflectance_percent": 39}, "interband_ε2": {"0.5 eV": 59, "0.75 eV": 33, "1 eV": 22, "1.25 eV": 20, "1.5 eV": 20, "2 eV": 16, "3 eV": 11, "5 eV": 5.9}, "plasmonic_quality_−ε1/ε2_at_633_nm": 0.47, "colour_CIELAB": {"L*": 82, "a*": 0, "b*": 20, "C*": 20}, "sunlight_absorbed_by_an_opaque_piece_percent": 35, "daylight_through_a_10_nm_film_percent": 36, "width_of_hyperbolic_range_eV": 0.0, "absorption_of_a_small_sphere_in_water_um2_per_um3": {"400 to 700 nm": 24, "700 to 1350 nm": 5.4}, "mean_interband_ε2_from_800_to_2500_nm": 28}, "structure": {"cell": {"a": 3.997, "b": 4.299, "c": 26.181}, "sites": [["Ca", "2a", 0, 0, 0], ["Ca", "4j", 0.5, 0, 0.3513], ["Zn", "4i", 0, 0, 0.2526], ["Zn", "4j", 0.5, 0, 0.0962], ["Ga", "4i", 0, 0, 0.451], ["Ga", "4j", 0.5, 0, 0.1915]], "relaxed_in": "r²SCAN", "starting_structure": "a calculated one from the Alexandria database"}, "ground_state": {"method": "r²SCAN", "program": "dft", "energy_above_hull_meV_per_atom": 29, "magnetic_order": "none"}, "notes_on_the_results": {"notes": ["The free electrons' plasma energy is 5.12 eV (6.4 along a, 4.9 along b and 3.7 along c). The plasmon is given for light polarised along a, where the crystal conducts best. That polarisation's ε₁ first rises through zero at 2.68 eV, but with an ε₂ of 4.9 that is too damped to count as a plasmon. With such a loss a zero counts only if its width is under a fifth of its energy, and this one's width is 0.81 eV. The lowest zero that is sharp, or has little loss, is the plasmon at 12.74 eV.", "Up to 8 eV, the mean ε₂ of the transitions between bands has a local peak of 12 at 3.4 eV. For light polarised along a, the ε₂ of the transitions between bands is already over 1 at 0.3 eV, the lowest energy that is looked at, so no onset is given. A clear window, in which it stays under 1 just above the plasmon, is looked for only where the plasmon lies under 5 eV.", "At 633 nm, by axis, ε is −8.3 + 7.7i along a, −1.5 + 28i along b and −14 + 14i along c. Depending on the polarisation, it reflects 67% along a, 60% along b and 71% along c, a contrast of 11 points.", "Between 0.5 and 5 eV, a small sphere of it in water absorbs with its most prominent peak at 2.48 eV, where its cross-section for each volume is 35 μm² per μm³ and ε is −2.4 + 5.0i for the polarisation that absorbs most. By 5 eV that cross-section has risen further, to 88. The sphere's plasmon needs ε₁ near −3.5 and a small ε₂.", "From 2.56 eV to 3.39 eV, ε₁ is negative for one polarisation and positive for another, and that is the widest of several such stretches. But to count as hyperbolic it has to be larger in size than ε₂ in both, and no such range is 0.05 eV wide. Within that stretch it comes nearest at 2.72 eV, where ε is 0.47 + 5.2i along a, −2.6 + 9.9i along b and 2.9 + 11i along c."]}, "run_times": {"this_property": ["r²SCAN single point with independent-particle optics (11 atoms, 288 k-points, 149 bands, k·p interpolation between the k-points): 3.8 min on 4 vCPUs (AMD EPYC)."]}}